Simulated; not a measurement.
{"formula": "Cu4Mg2V6O21", "space_group": "P1", "property": "orbital make-up of the electronic states", "method": {"name": "r²SCAN+U (U = 3 eV on Cu and 1 eV on V), with Löwdin's projections of the states", "program": "our DFT code", "known_error": "In our tests on eleven compounds of Cr to Ni, VASP's U, which acts on other orbitals than our DFT code's, gave the d states 1 to 9 points more of the valence edge, in one made the lowest empty state another band's, and moved the d states' centre up by up to 0.4 eV and the anion's p down by up to 0.6 in the five where those were compared, while another choice of orbitals often changes a share by 10 to 60% of itself."}, "notes": ["Our DFT code projects the states on free atoms' orbitals, made orthogonal by Löwdin's method, and our own script averages over energy, so counts and shares are approximate.", "A shell's centre is the mean energy of the middle 80% of its filled states, over all its element's atoms, and its marks are the means around their 10% and 90% points. Its count includes its share of the bonds, so a formally empty shell has one too.", "What a shell has below the lowest energy that is counted, as in the 2s bands of N, O and F, is left out, so its count can be short.", "Energies are from the valence-band top, and states are counted down to −12 eV. A shell may have gaps between its marks, so its centre is a mean and needn't be a level. Weight in a distant band can pull a mark far out, and the centre too.", "The U lowers the filled states of the shell that it acts on and raises the empty ones, so these figures depend on its size.", "The shares of the highest filled and the lowest empty state are means over any states that are degenerate with them. Those within 0.3 eV can differ, since a flatter band nearby can outweigh that state.", "The rest of the states lies in shells that aren't named, such as most elements' outer s, or in no orbital, as between the atoms. Most metals' empty p shells aren't projected on, so their neighbours' counts and shares take in part of that weight.", "The remaining notes are on the crystal's structure and ground state.", "In our tests on ten oxides and oxychlorides of divalent Cu, the gap in r²SCAN with a U missed measured ones by 0.4 eV on average, and was from 1.0 too narrow to 0.4 too wide.", "r²SCAN+U can choose the wrong magnetic order, or give one to a crystal that really has none."], "caution": "The crystal's structure or ground state is in some doubt; see the notes after the results.", "structure": {"cell": {"a": 5.546, "b": 5.588, "c": 28.636, "alpha": 94.15, "beta": 93.77, "gamma": 93.21}, "sites": [["Cu", "1a", 0, 0, 0], ["Cu", "1a", 0.0132, 0.3188, 0.8331], ["Cu", "1a", 0.1196, 0.4248, 0.343], ["Cu", "1a", 0.328, 0.3334, 0.6668], ["Cu", "1a", 0.3417, 0.6527, 0.4996], ["Cu", "1a", 0.4641, 0.7555, 0.0095], ["Cu", "1a", 0.6844, 0.9849, 0.1665], ["Cu", "1a", 0.7921, 0.0889, 0.6762], ["Mg", "1a", 0.1241, 0.1358, 0.5123], ["Mg", "1a", 0.4674, 0.4671, 0.1782], ["Mg", "1a", 0.6358, 0.6439, 0.3306], ["Mg", "1a", 0.7962, 0.8008, 0.8453], ["V", "1a", 0.0385, 0.6378, 0.7422], ["V", "1a", 0.0871, 0.7816, 0.601], ["V", "1a", 0.1354, 0.7378, 0.1003], ["V", "1a", 0.3187, 0.0172, 0.9077], ["V", "1a", 0.3624, 0.9749, 0.4089], ["V", "1a", 0.4303, 0.1183, 0.2684], ["V", "1a", 0.4631, 0.0702, 0.767], ["V", "1a", 0.6467, 0.3502, 0.5744], ["V", "1a", 0.7106, 0.3044, 0.0755], ["V", "1a", 0.7578, 0.4481, 0.9343], ["V", "1a", 0.7904, 0.4013, 0.4329], ["V", "1a", 0.9897, 0.678, 0.2407], ["O", "1a", 0.0362, 0.396, 0.4701], ["O", "1a", 0.0551, 0.0326, 0.6364], ["O", "1a", 0.0613, 0.043, 0.872], ["O", "1a", 0.0592, 0.3882, 0.7056], ["O", "1a", 0.1437, 0.9636, 0.2545], ["O", "1a", 0.1673, 0.5027, 0.2118], ["O", "1a", 0.1998, 0.1734, 0.3827], ["O", "1a", 0.2002, 0.8504, 0.0469], ["O", "1a", 0.217, 0.8542, 0.5504], ["O", "1a", 0.2439, 0.913, 0.4618], ["O", "1a", 0.2536, 0.5926, 0.6289], ["O", "1a", 0.2597, 0.9019, 0.9608], ["O", "1a", 0.2659, 0.2352, 0.7934], ["O", "1a", 0.335, 0.7706, 0.756], ["O", "1a", 0.386, 0.729, 0.136], ["O", "1a", 0.3695, 0.7281, 0.3719], ["O", "1a", 0.3897, 0.3778, 0.5387], ["O", "1a", 0.3956, 0.3753, 0.3035], ["O", "1a", 0.4647, 0.3057, 0.919], ["O", "1a", 0.4982, 0.8404, 0.8799], ["O", "1a", 0.5282, 0.1831, 0.7136], ["O", "1a", 0.5452, 0.4979, 0.0486], ["O", "1a", 0.5548, 0.1858, 0.2171], ["O", "1a", 0.5863, 0.2421, 0.128], ["O", "1a", 0.5874, 0.2354, 0.6275], ["O", "1a", 0.6067, 0.9424, 0.2969], ["O", "1a", 0.5874, 0.5622, 0.4586], ["O", "1a", 0.6641, 0.101, 0.4207], ["O", "1a", 0.7124, 0.0621, 0.8031], ["O", "1a", 0.7271, 0.6991, 0.9698], ["O", "1a", 0.7313, 0.7109, 0.2054], ["O", "1a", 0.7317, 0.0545, 0.0391], ["O", "1a", 0.7946, 0.6378, 0.5856], ["O", "1a", 0.825, 0.1718, 0.5466], ["O", "1a", 0.8558, 0.5202, 0.3801], ["O", "1a", 0.8739, 0.8323, 0.7154], ["O", "1a", 0.8874, 0.5204, 0.8836], ["O", "1a", 0.9136, 0.5758, 0.7946], ["O", "1a", 0.9239, 0.2582, 0.9621], ["O", "1a", 0.9208, 0.554, 0.2915], ["O", "1a", 0.9399, 0.9035, 0.1271], ["O", "1a", 1.0065, 0.4384, 0.0893]], "relaxed_in": "r²SCAN+U (U = 3 eV on Cu and 1 eV on V)", "starting_structure": "a calculated one from the Materials Project"}, "values": {"filled_shells": {"Cu 3d": {"electrons_per_atom": 9.1, "centre_eV": -3.2, "lower_mark_eV": -5.3, "upper_mark_eV": -1.0}, "V 3d": {"electrons_per_atom": 2.9, "centre_eV": -3.46, "lower_mark_eV": -4.8, "upper_mark_eV": -1.6}, "O 2p": {"electrons_per_atom": 4.9, "centre_eV": -2.58, "lower_mark_eV": -4.7, "upper_mark_eV": -0.7}}, "shares_within_0.3_eV_of_the_valence_band_top_percent": {"O 2p": 78, "Cu 3d": 16, "V 3d": 3, "the rest": 2}, "shares_within_0.3_eV_of_the_conduction_band_bottom_percent": {"Cu 3d": 56, "V 3d": 22, "O 2p": 17, "the rest": 5}, "shares_of_the_highest_filled_state_percent": {"O 2p": 82, "Cu 3d": 15, "V 3d": 1, "the rest": 1}, "shares_of_the_lowest_empty_state_percent": {"Cu 3d": 53, "V 3d": 28, "O 2p": 13, "the rest": 5}, "other_spins_edge_below_the_valence_band_top_eV": 0.12, "other_spins_edge_above_the_conduction_band_bottom_eV": 0.12, "top_and_bottom_have_opposite_spins": false}, "ground_state": {"method": "r²SCAN+U", "program": "our DFT code", "energy_above_hull_meV_per_atom": 5, "magnetic_order": "ferrimagnetic", "kind_of_order_is_decided_in_this_method": false}, "notes_on_the_results": {"notes": ["The remaining notes are on the crystal's structure and ground state.", "The magnetic order is undecided, since the lowest states are too close to rank with confidence.", "The electrons with a U may settle in several states, and this is the lowest that a search found in this cell."]}, "run_times": {"this_property": ["Our DFT code, r²SCAN+U single point with density of states (66 atoms, 75 k-points, 300-point k-mesh for the density of states, spin-polarised): 46 min on 32 vCPUs (Intel Xeon)."]}}